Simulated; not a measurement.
{"formula": "CuVO4", "space_group": "Imma", "property": "quasiparticle band gap", "method": {"name": "G₀W₀ from r²SCAN with the DFT code's correction for the incomplete basis, without phonons or spin–orbit coupling, but for the values that name the coupling", "program": "The DFT code, with the basis correction from", "known_error": "In our tests on 40 compounds of Cu, G₀W₀ from r²SCAN with the basis correction and the self-energy's diagonal alone missed 26 measured band gaps by 0.3 eV on average (by 14% in the median) and by 0.8 at worst, and was too wide in 6 and too narrow in 20. It lay from 0.19 eV below to 0.78 eV above the 14 measured optical gaps, which excitons can lower, and differed from them by 7% in the median. Spin–orbit coupling was included in those tests."}, "notes": ["For the gap with spin–orbit coupling, each band edge is moved as the coupling moves it in r²SCAN.", "Coordinates of k are in the reciprocal axes of the conventional cell."], "caution": "Some of these results are doubtful; see the notes after them.", "structure": {"cell": {"a": 5.588, "b": 6.104, "c": 7.448}, "sites": [["Cu", "4c", 0.25, 0.25, 0.25], ["V", "4e", 0, 0.25, 0.711], ["O", "8h", 0, 0.057, 0.2327], ["O", "8i", 0.2406, 0.25, 0.5796]], "relaxed_in": "r²SCAN+rVV10", "starting_structure": "a calculated one from the Alexandria database"}, "values": {"band_gap_eV": 1.28, "gap_type": "indirect", "valence_top_at": "Γ", "conduction_bottom_at": "zone-boundary point k = (0, 0.5, 0.5)", "least_direct_gap_eV": 1.68, "least_direct_gap_at": "Γ", "numerical_error_eV": 0.25, "quasiparticle_weight_at_valence_top": 0.65, "quasiparticle_weight_at_conduction_bottom": 0.65, "gap_between_the_same_states_in_r²SCAN_eV": 0.48, "gap_between_the_same_states_with_bare_exchange_eV": 10.4, "band_gap_with_spin_orbit_eV": 1.28, "least_direct_gap_with_spin_orbit_eV": 1.68}, "ground_state": {"method": "r²SCAN+rVV10", "program": "dft", "energy_above_hull_meV_per_atom": 83, "band_gap_eV": 0.46, "magnetic_order": "none"}, "notes_on_the_results": {"notes": ["G₀W₀ starts from r²SCAN without rVV10, whose gap on this structure is 0.46 eV.", "In r²SCAN+rVV10 the conduction-band bottom is at a point near k = (0.06, 0.54, 0), where G₀W₀'s band is too near its own bottom to tell which is lower.", "On 128 k-points, with the screening and the empty bands cut off at 100 eV, G₀W₀'s gap is an unconverged 1.44 eV between the final edge states. Extrapolating the mesh, from 64 and 128 points, changes that by 0.00 eV. The DFT code's own correction for the incomplete basis, taken from two further runs on that finer mesh, one without it and one with it and with the program's own choice of bands and screening cutoff, changes it by −0.15 eV. The numerical error is about ±0.25 eV, mostly from the basis. The basis's share of that error isn't measured for this crystal, but is taken as 40% of the correction, and at least 0.25 eV.", "The compact d levels of Cu and V converge very slowly with the basis in GW, so where they form a band edge, the gap rests on the DFT code's correction for that basis, and may be off by a few tenths of an eV. Its accuracy isn't established for V, where the error may be larger.", "Spin–orbit coupling changes r²SCAN's gap by under 0.02 eV.", "As is usual, this G₀W₀ takes only the self-energy's diagonal, and linearises the quasiparticle equation. The weights Z are from the runs without the basis correction.", "The DFT code gives the quasiparticle levels and their correction for the basis, and our own scripts extrapolate them in k-points and interpolate them onto a denser mesh of k-points.", "The remaining notes are on the crystal's structure and ground state.", "Learned potentials relaxed some other structures of this formula and put them higher, and DFT didn't calculate them, so one may still be lower."]}, "run_times": {"this_property": ["G₀W₀@r²SCAN quasiparticle energies with their ground state (12 atoms, 4×4×4 k-mesh, 344 bands, 100 eV screening cutoff): 34 s on 4 vCPUs (AMD EPYC).", "G₀W₀@r²SCAN quasiparticle energies with their ground state (12 atoms, 128 k-points, 344 bands, 100 eV screening cutoff): 17 s on 16 vCPUs (AMD EPYC).", "r²SCAN+rVV10 single point with band energies, 2 runs (12 atoms, 192 k-points): 11 s (bands at 30 k-points) and 11 s (bands at 2 k-points) on 4 vCPUs (AMD EPYC).", "G₀W₀@r²SCAN quasiparticle energies without the basis correction, with their ground state (12 atoms, 128 k-points, 344 bands, 100 eV screening cutoff): 77 s on 4 vCPUs (Intel Xeon).", "G₀W₀@r²SCAN quasiparticle energies with the basis correction, with their ground state (12 atoms, 128 k-points, 244 bands, 100 eV screening cutoff): 90 s on 4 vCPUs (Intel Xeon).", "r²SCAN single point, 2 runs (12 atoms): 6 s (4×4×4 k-mesh) and 10 s (288 k-points) on 4 vCPUs (AMD EPYC).", "r²SCAN single point with band energies (12 atoms, 192 k-points, bands at 177 k-points): 8 s on 16 vCPUs (AMD EPYC).", "r²SCAN single point with band energies, 2 runs (12 atoms, 192 k-points): 8 s (bands at 10 k-points) and 9 s (bands at 14 k-points) on 4 vCPUs (AMD EPYC).", "r²SCAN+SOC single point with band energies (12 atoms, 5×5×5 k-mesh, with a search for the band edges over many further k-points): 12 s on 16 vCPUs (AMD EPYC).", "r²SCAN single point with band energies (12 atoms, 192 k-points, bands at 1 k-point): 11 s on 4 vCPUs (AMD EPYC).", "Together these used 28 vCPU-minutes."]}}